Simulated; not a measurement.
{"formula": "C12H10BrNO", "space_group": "P-1", "property": "spin–orbit splittings at the band edges", "method": {"name": "r²SCAN with spin–orbit coupling", "program": "dft", "known_error": "In our tests on 11 semiconductors with no atom heavier than tellurium, r²SCAN's split-off energies were typically 5% under the measured ones (in Carrier and Wei, arXiv:cond-mat/0403409), while its gaps are usually too narrow, and its spin splittings have had only one test against measurement (Sakano et al., arXiv:1205.3005)."}, "notes": ["The bands, and so the gap, were made self-consistent with spin–orbit coupling, with no atom moved.", "The crystal has an inversion, which with time reversal keeps every level twofold, so no band's spins are split.", "Coordinates of k are in the reciprocal axes of the conventional cell.", "The remaining notes are on the crystal's structure and ground state.", "In a crystal of molecules, the gap in r²SCAN+rVV10 was typically 35 to 45% narrower than by G₀W₀ in our tests."], "values": {"r²SCAN_gap_without_the_coupling_eV": 2.62, "r²SCAN_gap_with_the_coupling_eV": 2.61, "valence_top_at": "zone-boundary point k = (−0.5, 0.5, 0.5)", "conduction_bottom_at": "zone-boundary point k = (−0.5, 0.5, 0.5)", "valence_spin_splitting_meV": 0, "valence_spin_splitting_coefficient_α_eV_Å": 0, "conduction_spin_splitting_meV": 0, "conduction_spin_splitting_coefficient_α_eV_Å": 0}, "structure": {"cell": {"a": 7.884, "b": 8.202, "c": 9.013, "alpha": 96.19, "beta": 100.78, "gamma": 111.38}, "sites": [["C", "2i", 0.0867, 0.4469, 0.3121], ["C", "2i", 0.1215, 0.7576, 0.3235], ["C", "2i", 0.1357, 0.6053, 0.2503], ["C", "2i", 0.1742, 0.9111, 0.2627], ["C", "2i", 0.1996, 0.6071, 0.1154], ["C", "2i", 0.2373, 0.9151, 0.127], ["C", "2i", 0.2486, 0.7608, 0.0547], ["C", "2i", 0.2592, 0.0679, 0.9085], ["C", "2i", 0.2913, 0.0794, 0.0629], ["C", "2i", 0.3006, 0.2173, 0.8248], ["C", "2i", 0.305, 0.1695, 0.6603], ["C", "2i", 0.3757, 0.2535, 0.1726], ["H", "2i", 0.0689, 0.7536, 0.4265], ["H", "2i", 0.1635, 0.0289, 0.32], ["H", "2i", 0.1729, 0.0588, 0.5997], ["H", "2i", 0.196, 0.9363, 0.8356], ["H", "2i", 0.2117, 0.4902, 0.0582], ["H", "2i", 0.2777, 0.2726, 0.2361], ["H", "2i", 0.2995, 0.7615, 0.9509], ["H", "2i", 0.3262, 0.2841, 0.6044], ["H", "2i", 0.4158, 0.1202, 0.6545], ["H", "2i", 0.434, 0.3667, 0.1192], ["O", "2i", 0.3258, 0.3692, 0.8818], ["N", "2i", 0.0502, 0.3152, 0.3587], ["Br", "2i", 0.4106, 0.7341, 0.6648]], "relaxed_in": "r²SCAN+rVV10", "starting_structure": "a measured one from the Crystallography Open Database"}, "ground_state": {"method": "r²SCAN+rVV10", "program": "dft", "energy_above_hull_meV_per_atom": 287, "magnetic_order": "none"}, "notes_on_the_results": {"notes": ["Without the coupling, neither edge is a threefold level that lies clear of the other bands, so no split-off energy is given.", "The remaining notes are on the crystal's structure and ground state.", "Its volume ends 8% smaller than in the measured structure from which it began. The calculation leaves out thermal and zero-point expansion."]}, "run_times": {"this_property": ["r²SCAN single point, 2 runs (50 atoms): 5 s (3×3×3 k-mesh) and 15 s (80 k-points) on 16 vCPUs (AMD EPYC).", "r²SCAN single point with band energies, 2 runs (50 atoms, 3×3×3 k-mesh): 11 s (bands at 38 k-points) and 15 s (bands at 108 k-points) on 16 vCPUs (AMD EPYC).", "r²SCAN+SOC single point with band energies (50 atoms, 3×3×3 k-mesh, with a search for the band edges over many further k-points): 27 s on 16 vCPUs (AMD EPYC).", "Together these used 19 vCPU-minutes."]}}